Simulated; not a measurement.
{"molecule": "SiMe2(SiMe3)", "what": "The cross section and rate for the ionisation of dimethyl(trimethylsilyl)silicon by electrons, with its polarisability, in the gas", "formula": "C5H15Si2", "ligands": {"Me": "methyl", "SiMe3": "trimethylsilyl"}, "about": "Each species is calculated as one molecule in vacuum, in its lowest form found. Molecules are chosen to fill series, and some have never been made.", "series": ["The ions of MMe2(SiMe3), in the gas", "The ions of Si(SiMe3)X2, in the gas", "The ions of SiMe2X, in the gas"], "method": {"structure": "The lowest form found of the neutral, a doublet, from starts that the learned potential OrbMol-v2 proposed. It was relaxed in ωB97X-D3(BJ), in PySCF.", "cross_section": "The binary-encounter-Bethe (BEB) model of Kim and Rudd (Phys. Rev. A 50, 3954), a formula with no fitted constant, on the binding and kinetic energies of Hartree–Fock orbitals from PySCF 2.15.1. Those are in def2-TZVP. The level with the largest share (96%) of the orbital that ωB97X-D3(BJ)'s ion lacks is moved to ωB97M-V's vertical ionisation energy, as is any that lies above that, and the others keep Hartree–Fock's energies, which are often too deep. The rates depend strongly on those levels, so they're rougher than the peak. It's the total over all the ions that a collision gives, but leaves out excitation followed by autoionisation. Orbitals of like energies are listed together. Atoms beyond Ne have that basis uncontracted, and SBKJC core potentials, after Huo and Kim (Chem. Phys. Lett. 319, 576). Ionisation from those cores is left out.", "on_G₀W₀'s_levels": "The same sum, on ωB97X-D3(BJ)'s orbitals in that basis, with their binding energies from PySCF's G₀W₀ (density-fitted, by analytic continuation), and with no level moved. Each estimates a band of the photoelectron spectrum, without spin–orbit coupling, though beyond about 20 eV a real band often breaks up into satellites. Levels that DFT puts deeper than 40 eV only keep DFT's energies, and are marked so. A level's make-up is Löwdin's, in the free atoms' orbitals. Each spin has levels of its own, which only roughly stand for the ion's multiplets.", "dipole_and_polarisability": "ωB97M-V without its VV10 term, in PySCF, with all electrons in x2c-TZVPPall and diffuse functions. The polarisability is the electronic part alone, from the dipole in small static fields."}, "checks_against_measurements": ["On 13 measured peak cross sections of main-group molecules (etchants, CO2 and halides of Si, Ga, Ge and Sn), BEB on Hartree–Fock's levels is off by a mean of 1.54 Å² (20.6%), and it misses the limits that were set beforehand (20% in values, 50% in their differences, and 85% of those with the right sign). Its mean signed error is -9.8%, and its largest is 3.71 Å². Its differences between related molecules are 38% off, and 10 of the 11 that are clearly not zero have the right sign. On those 13, BEB on G₀W₀'s levels is off by 22.7%, and misses the limits too. On 7 more (alcohols, oxides of nitrogen and C2H2), which are too few to judge, the two are off by 12.5% and 20.6%, or 16.1% and 19.5% with a rough value for SiMe4.", "The rates, and the cross sections away from the peak, aren't checked.", "On 240 measured photoelectron bands up to 20 eV, of 50 small closed-shell molecules with no metal (matched in order), G₀W₀ is off by a mean of 0.24 eV (1.6%) and at most 1.0 eV, which passes the limit of 3% that was set beforehand. On 58 measured first bands of closed shells, many with heavy atoms, G₀W₀ is off by a mean of 0.15 eV (1.3%) and at most 0.5 eV, which passes the limit of 3% that was set beforehand. Radicals' aren't checked.", "On 16 measured polarisabilities (of hydrides, halides, three metallocenes and OsO4), ωB97M-V is off by a mean of 0.31 Å³ (3.6%), which passes the limit of 6% that was set beforehand, as do its trends. It had no case like this one, so this counts as unchecked."], "vertical_ionisation_energy_eV": {"ωB97M-V": 6.75, "PBE0-D3(BJ)": 6.91, "r²SCAN-D4": 6.95, "B2GP-PLYP-D3(BJ)": 6.85, "CCSD(T)": 6.93}, "Hartree–Fock_orbitals_[binding_eV,kinetic_eV,electrons]": [[7.8, 15.9, 1, "moved to the ionisation energy"], [9.8, 22.0, 1], [10.2, 22.7, 1], [11.6, 28.4, 3], [11.8, 27.6, 2], [12.0, 27.0, 1], [14.5, 26.3, 6], [14.7, 25.1, 5], [15.1, 24.1, 4], [15.3, 23.5, 4], [15.7, 21.8, 2], [16.2, 20.2, 1], [17.7, 16.2, 1], [18.3, 15.4, 1], [25.0, 33.0, 6], [25.8, 30.1, 2], [26.2, 27.7, 2], [304.8, 435.9, 10]], "BEB_cross_section_Å²": {"8 eV": 0.325, "10 eV": 0.823, "12 eV": 1.6, "15 eV": 3.47, "20 eV": 8.65, "30 eV": 15.7, "50 eV": 20.9, "70 eV": 21.7, "100 eV": 20.7, "200 eV": 15.8, "500 eV": 9.04, "1000 eV": 5.41}, "its_peak": {"eV": 68, "Å²": 21.7}, "BEB_rate_coefficient_for_Maxwellian_electrons_m³_per_s": {"kT = 2 eV": {"value": 1.1e-15, "with_the_methods'_highest_and_lowest_ionisation_energies": [1e-15, 1.1e-15]}, "kT = 3 eV": {"value": 6.3e-15, "with_the_methods'_highest_and_lowest_ionisation_energies": [5.9e-15, 6.3e-15]}, "kT = 5 eV": {"value": 3.4e-14, "with_the_methods'_highest_and_lowest_ionisation_energies": [3.3e-14, 3.4e-14]}, "kT = 10 eV": {"value": 1.6e-13, "with_the_methods'_highest_and_lowest_ionisation_energies": [1.6e-13, 1.6e-13]}}, "on_G₀W₀'s_levels": {"G₀W₀_levels_[binding_eV,kinetic_eV,electrons,make-up]": [[7.2, 16.3, 1, "75% Si 3p"], [9.3, 22.8, 1, "52% Si 3p, 28% C 2p"], [9.6, 23.4, 1, "49% Si 3p, 31% C 2p"], [10.8, 29.0, 4, "69% C 2p"], [11.2, 27.6, 2, "66% C 2p"], [13.6, 26.8, 7, "59% C 2p, 39% H 1s"], [13.9, 25.5, 5, "59% C 2p, 36% H 1s"], [14.3, 23.9, 6, "59% C 2p, 34% H 1s"], [14.6, 22.2, 3, "58% C 2p, 26% H 1s"], [14.8, 20.5, 1, "57% C 2p, 20% Si 3s"], [16.1, 16.5, 1, "39% C 2p, 35% Si 3s"], [16.4, 16.1, 1, "37% Si 3s, 36% C 2p"], [22.0, 33.9, 6, "52% C 2s, 38% H 1s"], [22.6, 29.6, 3, "49% C 2s, 34% H 1s"], [22.9, 27.4, 1, "48% C 2s, 32% H 1s"], [278.9, 435.5, 10, "99% C 1s", "DFT's"]], "BEB_cross_section_Å²": {"8 eV": 0.173, "10 eV": 0.702, "12 eV": 1.8, "15 eV": 4.37, "20 eV": 10.3, "30 eV": 18.1, "50 eV": 23.5, "70 eV": 24.1, "100 eV": 22.8, "200 eV": 17.3, "500 eV": 9.82, "1000 eV": 5.87}, "its_peak": {"eV": 65, "Å²": 24.2}, "BEB_rate_coefficient_for_Maxwellian_electrons_m³_per_s": {"kT = 2 eV": 1.1e-15, "kT = 3 eV": 6.9e-15, "kT = 5 eV": 3.9e-14, "kT = 10 eV": 1.9e-13}, "agreement": "Its first level, at 7.20 eV, is 7% above ωB97M-V's vertical ionisation energy. Its peak is 11% above that on Hartree–Fock's levels, and its rate at kT = 3 eV is 9% above theirs."}, "in_ωB97M-V": {"dipole_moment_D": 0.58, "mean_polarisability_Å³": 18.8}, "atoms_in_ωB97X-D3(BJ)_Å": "Si 0.000 0.000 0.000; C 0.052 0.041 -1.885; H -0.375 0.988 -2.259; H 1.085 -0.036 -2.260; H -0.531 -0.785 -2.323; C -1.790 0.148 0.575; H -2.230 1.096 0.217; H -1.861 0.137 1.674; H -2.409 -0.676 0.186; C 3.142 1.346 0.371; Si 1.380 1.605 0.963; C 1.299 1.455 2.832; C 0.813 3.329 0.462; H 3.206 1.417 -0.727; H 3.815 2.108 0.797; H 3.518 0.354 0.667; H 0.268 1.591 3.196; H 1.930 2.219 3.315; H 1.646 0.465 3.166; H 0.847 3.457 -0.632; H 1.461 4.100 0.913; H -0.220 3.520 0.792", "run_times": ["ωB97X-D3(BJ) relaxations of a neutral species, with its vibrations, and its single points in four functionals and with spin–orbit coupling, and its ions at that structure, its Hartree–Fock orbitals and its dipole in small fields, in PySCF (22 atoms): 1,088 s on 8 vCPUs (AMD EPYC).", "ωB97X-D3(BJ) single points of a neutral and its cation, with the neutral's Hartree–Fock orbitals and G0W0 levels, in PySCF (22 atoms): 229 s on 8 vCPUs (Intel Xeon)."]}